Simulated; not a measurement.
{"formula": "Nb4CTe5", "space_group": "C2/m", "property": "electric field gradients and quadrupole couplings", "method": {"name": "r²SCAN", "program": "dft", "known_error": "In our tests on 74 crystals, 83 quadrupole couplings of various elements lay typically 10% from the measured ones, and within 25% four times in five, though small ones can be far off."}, "notes": ["The gradients are for atoms at rest. Vzz is the tensor's principal value of largest size. A coupling is the size of eQVzz/h, for the isotope's tabulated quadrupole moment Q (Stone, IAEA, INDC(NDS)-0833, 2021). A site's number counts its element's sites in the structure's order.", "Spin–orbit coupling is left out, which can move the gradients at and beside Te. In our tests it moved some heavy elements' by next to nothing, and Bi's in Bi₂Se₃ by over half."], "caution": "Some of these results are doubtful; see the notes after them.", "values": {"sites": {"Nb1": {"Vzz_1e21_V_per_m2": -3.06, "asymmetry": 0.33, "Vzz_axis": "at 80° to its shortest bond (to C)", "isotope": "93Nb", "quadrupole_coupling_size_MHz": 23.7, "highest_NQR_line_MHz": 3.91}, "Nb2": {"Vzz_1e21_V_per_m2": 3.12, "asymmetry": 0.98, "isotope": "93Nb", "quadrupole_coupling_size_MHz": 24.1, "highest_NQR_line_MHz": 3.69}, "C": {"Vzz_1e21_V_per_m2": -1.44, "asymmetry": 0.36}, "Te1": {"Vzz_1e21_V_per_m2": -24.6, "asymmetry": 0.46}, "Te2": {"Vzz_1e21_V_per_m2": -9.23, "asymmetry": 0.47}, "Te3": {"Vzz_1e21_V_per_m2": -9.71, "asymmetry": 0.02}}}, "structure": {"cell": {"a": 17.036, "b": 3.593, "c": 7.749, "beta": 103.08}, "sites": [["Nb", "4i", 0.1273, 0, 0.0658], ["Nb", "4i", 0.4971, 0, 0.1833], ["C", "2a", 0, 0, 0], ["Te", "2c", 0, 0, 0.5], ["Te", "4i", 0.3296, 0, 0.1728], ["Te", "4i", 0.3405, 0, 0.654]], "relaxed_in": "r²SCAN", "starting_structure": "a calculated one from the Alexandria database"}, "ground_state": {"method": "r²SCAN", "program": "dft", "energy_above_hull_meV_per_atom": 37, "magnetic_order": "none"}, "notes_on_the_results": {"notes": ["By Löwdin's projections, Nb1's d orbitals hold 4.26 electrons, and dxy + dx²−y² − (dxz + dyz)/2 − dz² is −0.04, with z along the axis of Vzz; Nb2's d orbitals hold 4.18 electrons, and dxy + dx²−y² − (dxz + dyz)/2 − dz² is +0.12, with z along the axis of Vzz. These counts move charge from anions to cations, so they compare only between sites with like neighbours, and to about 0.03 electron. A positive imbalance makes Vzz more positive, but uneven p orbitals, which aren't counted, often outweigh it.", "At C, Te1, Te2 and Te3, a coarser mesh of k-points may change the gradient by up to a quarter, or by 0.04 × 10²¹ V/m² where it is small.", "Where the asymmetry is near 1, Vzz's sign and axis say little."]}, "run_times": {"this_property": ["r²SCAN single point with electric field gradients, 2 runs (10 atoms): 22 s (972 k-points) and 40 s (1,728 k-points) on 16 vCPUs (AMD EPYC).", "r²SCAN single point (10 atoms, 450 k-points): 19 s on 16 vCPUs (AMD EPYC).", "Together these used 22 vCPU-minutes."]}}